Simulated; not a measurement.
{"formula": "SrCoGe", "space_group": "P4/nmm", "property": "electric field gradients and quadrupole couplings", "method": {"name": "r²SCAN+rVV10", "program": "dft", "known_error": "In our tests on 74 crystals, none a known magnet or with a U, 83 quadrupole couplings lay typically 10% from the measured ones, but small ones can be far off, and in four salts with nearly degenerate d orbitals Fe's Mössbauer splittings were mostly 1.6 to 3 times too large."}, "notes": ["The gradients are for atoms at rest. Vzz is the tensor's principal value of largest size. A coupling is the size of eQVzz/h, for the isotope's tabulated quadrupole moment Q (Stone, IAEA, INDC(NDS)-0833, 2021).", "The gradients are those of the magnetic state, whose order, uneven filling of the orbitals or slight distortion can give a site a gradient or an asymmetry that the structure's symmetry forbids. Where it makes a site's atoms differ, the largest is given. An NQR line leaves out the hyperfine field of that order, which would split it.", "The remaining notes are on the crystal's structure and ground state.", "r²SCAN puts the magnetic metals Cr, Fe and Co too low in energy beside many of their compounds, so one that has been made can seem unstable, most of all where that element is among its competing phases.", "r²SCAN+rVV10 can give a metal moments that are too large, or that the real one lacks, and can choose the wrong order."], "caution": "Some of these results are doubtful; see the notes after them.", "values": {"sites": {"Sr": {"Vzz_1e21_V_per_m2": -2.41, "asymmetry": 0.26, "isotope": "87Sr", "quadrupole_coupling_size_MHz": 17.8, "highest_NQR_line_MHz": 2.94}, "Co": {"Vzz_1e21_V_per_m2": 1.4, "asymmetry": 0.96, "Vzz_axis": "at right angles to c", "isotope": "59Co", "quadrupole_coupling_size_MHz": 14.2, "highest_NQR_line_MHz": 2.75}, "Ge": {"Vzz_1e21_V_per_m2": 5.57, "asymmetry": 0.13, "isotope": "73Ge", "quadrupole_coupling_size_MHz": 26.4, "highest_NQR_line_MHz": 4.39}}}, "structure": {"origin_choice": 2, "cell": {"a": 4.046, "c": 8.784}, "sites": [["Sr", "2c", 0.25, 0.25, 0.3], ["Co", "2a", 0.75, 0.25, 0], ["Ge", "2c", 0.25, 0.25, 0.86]], "relaxed_in": "r²SCAN+rVV10", "starting_structure": "a calculated one from the Alexandria database"}, "ground_state": {"method": "r²SCAN+rVV10", "program": "dft", "energy_above_hull_meV_per_atom": 136, "magnetic_order": "antiferromagnetic"}, "notes_on_the_results": {"notes": ["By Löwdin's projections, Co's d orbitals hold 7.84 electrons, and dxy + dx²−y² − (dxz + dyz)/2 − dz² is +0.08, with z along the axis of Vzz. These counts move charge from anions to cations, so they compare only between sites with like neighbours, and to about 0.03 electron. A positive imbalance makes Vzz more positive, but uneven p orbitals, which aren't counted, often outweigh it.", "At Sr and Ge, a coarser mesh of k-points may change the gradient by up to a quarter, or by 0.04 × 10²¹ V/m² where it is small.", "Where the asymmetry is near 1, Vzz's sign and axis say little.", "The remaining notes are on the crystal's structure and ground state.", "An estimate puts this formula's other structure higher. It rests on a stored DFT result in the DFT code's r²SCAN+rVV10.", "In its magnetic order, a distortion strains the crystal by up to 0.8%, which is averaged out in the structure that is given."]}, "run_times": {"this_property": ["r²SCAN+rVV10 single point with electric field gradients, 2 runs (12 atoms, spin-polarised): 53 s (288 k-points) and 81 s (640 k-points) on 16 vCPUs (AMD EPYC).", "r²SCAN+rVV10 single point (12 atoms, 288 k-points, spin-polarised): 52 s on 16 vCPUs (AMD EPYC).", "Together these used 50 vCPU-minutes."]}}